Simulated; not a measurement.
{"formula": "ZnIn2Se4", "space_group": "P3m1", "property": "Bader charges", "method": {"name": "r²SCAN+rVV10, with Bader's analysis of the density", "program": "our DFT code", "known_error": "In our tests on over 100 crystals, our DFT code's and VASP's mean charges of an element differed by 0.01 e in the median, and by about 0.3 e at most, in perchlorates, where our DFT code's match a calculation with all the electrons."}, "notes": ["Sites are numbered by element in the order of the structure's list, and are given only where an element's atoms differ by 0.05 e or more.", "A Bader charge is not an oxidation state: in a salt it's usually smaller, and in an alloy it also counts how the atoms share the space.", "Our own script averages the atoms' charges, and gives any maximum of the density on a bond between two like atoms of a non-metal or metalloid to those atoms."], "caution": "The crystal's structure or ground state is in some doubt; see the notes after the results.", "values": {"mean_charges_e": {"Zn": 0.82, "In": 1.17, "Se": -0.79}, "charges_of_unlike_sites_e": {"In1": 1.1, "In2": 1.24, "Se1": -0.68, "Se2": -0.79, "Se3": -0.83, "Se4": -0.86}, "mean_basin_volumes_Å3": {"Zn": 14.8, "In": 18.9, "Se": 32.5}}, "structure": {"cell": {"a": 4.036, "c": 12.936}, "sites": [["Zn", "1a", 0, 0, 0], ["In", "1b", "1/3", "2/3", 0.3705], ["In", "1c", "2/3", "1/3", 0.6919], ["Se", "1a", 0, 0, 0.2797], ["Se", "1a", 0, 0, 0.7966], ["Se", "1b", "1/3", "2/3", 0.0487], ["Se", "1b", "1/3", "2/3", 0.5685]], "relaxed_in": "r²SCAN+rVV10", "starting_structure": "a calculated one from the Alexandria database"}, "ground_state": {"method": "r²SCAN+rVV10", "program": "our DFT code", "energy_above_hull_meV_per_atom": 64, "magnetic_order": "none"}, "notes_on_the_results": {"notes": ["The remaining notes are on the crystal's structure and ground state.", "The crystal lies 64 meV per atom above another structure of this formula, a measured one (COD 1537376) in space group I-4.", "In r²SCAN+rVV10, a gap as narrow as this crystal's is often half the real one, or less."]}, "run_times": {"this_property": ["Our DFT code, r²SCAN+rVV10 single point with Bader charges (7 atoms, 225 k-points): 50 s on 4 vCPUs (Intel Xeon)."]}}